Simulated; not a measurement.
{"subject": "Diffusion of one Ir adatom on Au(111)", "series": ["Adatoms on Au(111), in which the adatom changes", "Ir adatoms on metals' close-packed faces, in which the substrate's metal changes"], "substrate": "The cell has Au₆₄ and one adatom, in 11.60 × 11.60 Å at 60°, and is 22.6 Å high. It was cut from the fcc crystal (a = 4.101 Å in r²SCAN+rVV10), with close-packed rows along x, and its lowest 32 atoms are held. The clean slab was relaxed in each semilocal method, also from one random shake, which found nothing lower by over 0.02 eV. No other reconstruction was tried, whatever the real face does.", "method": {"r²SCAN+rVV10": "Plane-wave PAW in the DFT code, with a cutoff of 570 eV (the middle of a smooth one), 3 × 3 k-points centred on Γ, Gaussian smearing of 0.15 eV extrapolated to zero, and a dipole correction. Spin is collinear, with a free moment. Each site and saddle is converged to 0.03 eV/Å on DFT's own forces, and each saddle's DFT curvature along its path is negative or nearly zero, unless a doubt says otherwise. Forces had an SCF tolerance of 1e-6 eV an atom, which is looser than the default. Each energy had the default, and the program's search for lower electronic states.", "PBEsol": "Converged in the same way at its own lattice constant (-0.4%), with a cutoff of 420 eV. Its points began at r²SCAN+rVV10's, and it had no search of its own for other sites or paths.", "RPBE": "Converged in the same way at its own lattice constant (+2.4%), with a cutoff of 420 eV. Its points began at r²SCAN+rVV10's, and it had no search of its own for other sites or paths.", "search": "The learned potential PET-MAD-S v1.6.0, corrected to this case's 26 r²SCAN+rVV10 points, proposed the structures. From 6 unlike places it found 2 sites and traced 2 paths between sites, and 4 exchanges with one surface atom, of which DFT followed the lowest if it came within about 0.6 eV of the hops. Every energy here is DFT's, but which sites a saddle joins, and the stability of each point in other directions, rest on that corrected potential.", "left_out": "The energies have no zero-point or thermal part, and no spin–orbit coupling. The cell is neutral, and the surface has no defects but those named."}, "known_errors": ["Against 87 measured barriers on flat faces, mostly of metals, r²SCAN+rVV10's median error is 26% (0.08 eV), more often too high than too low, which misses our mark of 20%. Between cases that share an adatom or a substrate and differ by over 0.1 eV, it has the right order in 169 of 186 pairs, with a mean error of 47% of the mean difference. The measurements have errors too, and those of different laboratories sometimes differ severalfold. On the 67 that all three have, the median errors are 25% in r²SCAN+rVV10, 26% in PBEsol and 19% in RPBE.", "Against 26 measured adsorption energies of metal atoms, nearly all on metals, r²SCAN+rVV10's median error is 26% (0.53 eV; always guessing the measured median gives 15%), and it binds too strongly in 21. That misses our mark of 10%.", "A harder search from other starts, begun on another potential, was made for 24 random cases of this sort. It changed none of 31 barriers by over 0.03 eV, and 2 more had a value in only one of the searches. Rearranged structures are only met by chance, and it met one over 0.1 eV below the usual search's lowest in 1 of those cases. In one its lowest site was 1.6 eV (20%) higher.", "In 15 random cases on flat metals, two more layers with a finer k-mesh and more vacuum changed barriers by a mean of 0.01 eV (2% of their mean size) and at most 0.03 eV, and adsorption energies by a mean of 0.04 eV (1% or less of their mean size) and at most 0.14 eV. In 1 case the larger cell gave no barrier. In one more the two cells' lowest sites were unlike structures, 2.8 eV apart.", "In 11 random cases on flat metals, a wider cell changed barriers by a mean of 0.01 eV (3% of their mean size) and at most 0.07 eV, and adsorption energies by a mean of 0.04 eV (1% of their mean size) and at most 0.11 eV. In one more the two cells' lowest sites were unlike structures, 1.1 eV apart."], "meanings": "An adsorption energy is from the clean slab and the free atom, and is negative where the atom binds. A barrier for hopping is the highest saddle on the lowest route that was found from the adatom's lowest site to a copy of it, less that site's energy. A structure counts as rearranged, and not as a site, if an atom of the slab has left its place, or if the adatom lies over 2 Å below where it would touch the slab from above (by covalent radii). In an exchange the adatom takes a surface atom's place, and that atom becomes the adatom. Its barrier also counts from the lowest site.", "energies_eV": {"barrier for hopping, in the easiest direction": {"r²SCAN+rVV10": 0.115, "PBEsol": 0.159, "RPBE": 0.118}, "barrier for exchange with a surface atom": {"r²SCAN+rVV10": 0.638, "PBEsol": 0.78, "RPBE": 0.422}, "adsorption energy": {"r²SCAN+rVV10": -3.656, "PBEsol": -4.395, "RPBE": -3.07}, "energy after an exchange, from the adatom's lowest site": {"r²SCAN+rVV10": -1.665}}, "agreement_between_methods": ["The barrier for hopping spans 0.044 eV among these 3 methods, or 34% of their mean size.", "The adsorption energy spans 1.325 eV among these 3 methods, or 36% of their mean size.", "Of the easiest hop and exchange, the easiest hop is lower in r²SCAN+rVV10, PBEsol and RPBE.", "They agree on the sign of each energy that more than one of them gives."], "rates_per_second": {"about": "At 25, 100, 250 and 400 °C, for crossing one copy of that saddle from the site that its barrier counts from, by transition-state theory with no tunnelling or recrossing. Every method takes r²SCAN+rVV10's prefactors, which treat the adatom alone, on a held slab, as a quantum harmonic oscillator. The prefactors haven't been checked against measurements, and an error of 0.1 eV in a barrier changes a rate 49-fold at 25 °C and 5.6-fold at 400 °C.", "hopping, in the easiest direction": {"prefactor": "2.2e12, 2.2e12, 2.2e12, 2.2e12 (from vibrations of 2.7, 2.7 and 3.7 THz at the site, and 3.2 and 3.7 THz across the saddle)", "note": "The barrier is under 3 kT from 250 °C in r²SCAN+rVV10 and RPBE, and from 400 °C in PBEsol. The motion is then no longer by separate hops, and the rate is only a scale.", "r²SCAN+rVV10": "2.5e10, 6.2e10, 1.7e11, 3.1e11", "PBEsol": "4.6e9, 1.6e10, 6.6e10, 1.4e11", "RPBE": "2.3e10, 5.7e10, 1.6e11, 2.9e11", "fastest_over_slowest": "5.5, 3.9, 2.7, 2.1"}, "exchange with a surface atom": {"prefactor": "2.2e12, 2.2e12, 2.2e12, 2.2e12 (assumed to be that for hopping in the easiest direction, so these rates may be tenfold off or more)", "r²SCAN+rVV10": "3.7e1, 5.4e3, 1.6e6, 3.7e7", "PBEsol": "1.5e-1, 6.5e1, 6.8e4, 3.2e6", "RPBE": "1.6e5, 4.5e6, 1.9e8, 1.5e9", "fastest_over_slowest": "1.1e6, 6.8e4, 2.8e3, 4.8e2"}}, "routes_in_r²SCAN+rVV10": {"barrier for hopping, in the easiest direction": "Routes of this height span the whole plane. On the corrected potential one of them has 2 moves, of 1.7 and 1.7 Å, and advances by (1.4, 2.5) Å.", "barrier for exchange with a surface atom": "On the corrected potential the Au atom that is pushed out ends 2.6 Å from where the adatom was."}, "sites_and_saddles_in_r²SCAN+rVV10": {"lowest site": {"place": "an fcc hollow (above no atom of the second layer)", "nearest_neighbours_A": "1 Au at 2.55, 1 Au at 2.56, 1 Au at 2.57", "height_over_the_clean_slab's_outermost_atom_A": 1.75, "most_displaced_atom_of_the_slab": "Au, by 0.21 Å", "adatom's_Bader_charge_e": 0.03, "adatom's_Hirshfeld_moment_muB": 1.38, "cell's_moment_muB": 1.23, "change_in_the_work_function_eV": -0.22, "atoms_around_the_adatom_A": "Ir 0.00 0.00 0.00; Au 1.64 -0.92 -1.73; Au -1.64 -0.92 -1.73; Au 0.00 1.88 -1.74; Au 0.00 -3.34 -1.75; Au 2.91 1.69 -1.76; Au -2.91 1.69 -1.76"}, "saddle of the hop": {"energy_over_the_lowest_site_eV": 0.115, "place": "0.4 Å from a bridge", "nearest_neighbours_A": "2 Au at 2.53, 1 Au at 2.65", "height_over_the_clean_slab's_outermost_atom_A": 1.74, "most_displaced_atom_of_the_slab": "Au, by 0.29 Å", "adatom's_Bader_charge_e": 0.03, "adatom's_Hirshfeld_moment_muB": 1.45, "cell's_moment_muB": 1.29, "change_in_the_work_function_eV": -0.21, "adatom's_rough_share_of_the_motion_along_the_path": 0.58, "atoms_around_the_adatom_A": "Ir 0.00 0.00 0.00; Au 1.23 1.28 -1.80; Au -0.50 -1.71 -1.80; Au -1.86 1.07 -1.57; Au 2.41 -1.39 -1.62; Au -0.41 3.64 -1.74; Au -3.36 -1.47 -1.74; Au -0.38 0.22 -4.08"}, "saddle of the exchange": {"energy_over_the_lowest_site_eV": 0.638, "nearest_neighbours_A": "1 Au at 2.48, 1 Au at 2.54, 1 Au at 2.56, 1 Au at 2.92", "height_over_the_clean_slab's_outermost_atom_A": 1.5, "most_displaced_atom_of_the_slab": "Au, by 1.81 Å, with its neighbours 1 Ir at 2.48, 1 Au at 2.61, 1 Au at 2.67, 1 Au at 2.92 Å", "adatom's_Bader_charge_e": 0.07, "adatom's_Hirshfeld_moment_muB": 1.29, "cell's_moment_muB": 1.16, "change_in_the_work_function_eV": -0.01, "adatom's_rough_share_of_the_motion_along_the_path": 0.34, "atoms_around_the_adatom_A": "Ir 0.00 0.00 0.00; Au -2.03 -1.42 -0.08; Au 0.36 1.95 -1.58; Au 1.88 -0.83 -1.51; Au -2.32 1.21 -1.29; Au 0.18 -3.10 -1.39; Au 3.29 1.75 -1.54; Au -1.11 0.86 -3.85; Au 0.29 -1.59 -3.83"}, "end of the exchange": {"energy_over_the_lowest_site_eV": -1.665, "nearest_neighbours_A": "1 Au at 2.58, 1 Au at 2.71, 2 Au at 2.76, 1 Au at 2.80, 1 Au at 2.81, 2 Au at 2.85, 1 Au at 3.01, 1 Au at 3.03", "height_over_the_clean_slab's_outermost_atom_A": -0.23, "most_displaced_atom_of_the_slab": "Au, by 2.35 Å, with its neighbours 1 Ir at 2.58, 1 Au at 2.74, 1 Au at 2.75 Å", "place": "in the place of the atom that it pushed out", "adatom's_Bader_charge_e": 0.03, "adatom's_Hirshfeld_moment_muB": 0.0, "change_in_the_work_function_eV": -0.16, "atoms_around_the_adatom_A": "Ir 0.00 0.00 0.00; Au -0.02 -1.37 2.18; Au 0.00 1.62 -2.18; Au 1.45 -0.92 -2.16; Au -1.45 -0.92 -2.16; Au 1.42 2.40 0.25; Au -1.43 2.40 0.25; Au -2.84 -0.08 0.26; Au 2.84 -0.08 0.26; Au 1.48 -2.61 0.24; Au -1.49 -2.62 0.24; Au 2.91 1.60 -2.14; Au -2.91 1.60 -2.14; Au 0.00 -3.44 -2.14"}, "other site 1": {"energy_over_the_lowest_site_eV": 0.085, "place": "an hcp hollow (above an atom of the second layer)", "nearest_neighbours_A": "3 Au at 2.56", "height_over_the_clean_slab's_outermost_atom_A": 1.78, "most_displaced_atom_of_the_slab": "Au, by 0.20 Å", "adatom's_Bader_charge_e": 0.04, "adatom's_Hirshfeld_moment_muB": 1.54, "cell's_moment_muB": 1.44, "change_in_the_work_function_eV": -0.23, "atoms_around_the_adatom_A": "Ir 0.00 0.00 0.00; Au 1.62 0.94 -1.75; Au 0.00 -1.87 -1.75; Au -1.62 0.94 -1.75; Au 2.92 -1.69 -1.77; Au 0.00 3.37 -1.77; Au -2.92 -1.69 -1.77; Au 0.00 0.00 -4.10"}}, "clean_surface": {"work_function_eV": {"r²SCAN+rVV10": 5.18, "PBEsol": 5.23, "RPBE": 4.95}, "top_layer's_d_band_centre_from_the_Fermi_level_eV": {"r²SCAN+rVV10": {"Au": -3.71}}}, "free_atom": {"moment_muB": {"r²SCAN+rVV10": 3.0, "PBEsol": 3.0, "RPBE": 3.0}}, "notes_on_the_results": {"doubts": ["The methods give the adatom unlike spins at its lowest site, with 1.4 μB in r²SCAN+rVV10, 0.0 μB in PBEsol and 0.6 μB in RPBE."]}, "run_times": ["r²SCAN+rVV10 relaxation of a bulk metal in the DFT code (1 atoms): 8 s on 8 vCPUs (AMD EPYC).", "r²SCAN+rVV10 relaxation of a clean slab (64 atoms): 400 s on 16 vCPUs (AMD EPYC).", "search for sites and paths on the learned potential PET-MAD-S v1.6.0 (65 atoms): 210 s on 8 vCPUs (AMD EPYC).", "r²SCAN+rVV10 single points that steer the search in the DFT code, 6 runs (65 atoms): 175 to 653 s each on 16 vCPUs (AMD EPYC, AMD EPYC 9755, Intel Xeon 6975P-C).", "search for sites and paths on the learned potential PET-MAD-S v1.6.0, corrected to the DFT points so far, 6 runs (65 atoms): 163 to 320 s each on 8 vCPUs (AMD EPYC).", "r²SCAN+rVV10 points that settle a minimum, and its search for lower states, in the DFT code, 3 runs (65 atoms): 600 to 3,139 s each on 16 vCPUs (AMD EPYC, Intel Xeon).", "r²SCAN+rVV10 points that settle a saddle, and its search for lower states, in the DFT code, 3 runs (65 atoms): 772 to 1,267 s each on 16 vCPUs (AMD EPYC).", "r²SCAN+rVV10 single point of a clean slab, with the search for lower states, in the DFT code (64 atoms): 752 s on 16 vCPUs (Intel Xeon).", "r²SCAN+rVV10 states of a free atom in the DFT code (1 atoms): 242 s on 8 vCPUs (AMD EPYC).", "r²SCAN+rVV10 single points for the adatom's vibrations in the DFT code, 2 runs (65 atoms): 1,592 to 1,990 s each on 16 vCPUs (AMD EPYC, AMD EPYC 9755).", "PBEsol relaxation of a bulk metal in the DFT code (1 atoms): 7 s on 8 vCPUs (AMD EPYC).", "PBEsol relaxation of a clean slab, 2 runs (64 atoms): 18 to 185 s each on 16 vCPUs (AMD EPYC).", "PBEsol single point of a clean slab, with the search for lower states, in the DFT code (64 atoms): 193 s on 16 vCPUs (AMD EPYC).", "PBEsol states of a free atom in the DFT code (1 atoms): 30 s on 8 vCPUs (AMD EPYC).", "PBEsol points that settle a minimum, and its search for lower states, in the DFT code, 2 runs (65 atoms): 300 to 493 s each on 16 vCPUs (AMD EPYC).", "PBEsol points that settle a saddle, and its search for lower states, in the DFT code, 2 runs (65 atoms): 385 to 431 s each on 16 vCPUs (AMD EPYC).", "RPBE relaxation of a bulk metal in the DFT code (1 atoms): 7 s on 8 vCPUs (AMD EPYC).", "RPBE relaxation of a clean slab, 2 runs (64 atoms): 19 to 195 s each on 16 vCPUs (AMD EPYC).", "RPBE single point of a clean slab, with the search for lower states, in the DFT code (64 atoms): 187 s on 16 vCPUs (AMD EPYC).", "RPBE states of a free atom in the DFT code (1 atoms): 49 s on 8 vCPUs (AMD EPYC).", "RPBE points that settle a minimum, and its search for lower states, in the DFT code, 2 runs (65 atoms): 313 to 388 s each on 16 vCPUs (AMD EPYC).", "RPBE points that settle a saddle, and its search for lower states, in the DFT code, 2 runs (65 atoms): 409 to 599 s each on 16 vCPUs (AMD EPYC).", "PBEsol points that settle a saddle, and its search for lower states, in the DFT code (65 atoms): 42 s on one H100.", "RPBE points that settle a saddle, and its search for lower states, in the DFT code (65 atoms): 37 s on one H100."]}